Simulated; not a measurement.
{"formula": "Li3Mg2NbO6", "space_group": "Fddd", "property": "Bader charges", "method": {"name": "r²SCAN, with Bader's analysis of the density", "program": "our DFT code", "known_error": "In our tests on over 100 crystals, our DFT code's and VASP's mean charges of an element differed by 0.01 e in the median, and by about 0.3 e at most, in perchlorates, where our DFT code's match a calculation with all the electrons."}, "notes": ["A Bader charge is not an oxidation state: in a salt it's usually smaller, and in an alloy it also counts how the atoms share the space.", "Our own script averages the atoms' charges, and gives any maximum of the density on a bond between two like atoms of a non-metal or metalloid to those atoms.", "The remaining notes are on the crystal's structure and ground state.", "In a wide-gap oxide of Ti, V, Nb, Ta, Mo or W, the gap in r²SCAN is typically 0 to 15% below the measured edge of absorption, by our tests."], "values": {"mean_charges_e": {"Li": 0.9, "Mg": 1.75, "Nb": 2.84, "O": -1.51}, "mean_basin_volumes_Å3": {"Li": 2.9, "Mg": 4.5, "Nb": 8.7, "O": 14.1}}, "structure": {"origin_choice": 2, "cell": {"a": 5.792, "b": 8.802, "c": 17.392}, "sites": [["Li", "8a", 0.125, 0.125, 0.125], ["Li", "16g", 0.125, 0.125, 0.457], ["Mg", "16g", 0.125, 0.125, 0.2893], ["Nb", "8b", 0.125, 0.125, 0.625], ["O", "16f", 0.125, 0.3983, 0.125], ["O", "32h", 0.119, 0.3617, 0.9558]], "relaxed_in": "r²SCAN", "starting_structure": "a calculated one from the Open Quantum Materials Database"}, "ground_state": {"method": "r²SCAN", "program": "our DFT code", "energy_above_hull_meV_per_atom": 0, "magnetic_order": "none"}, "run_times": {"this_property": ["Our DFT code, r²SCAN single point with Bader charges (24 atoms, 189 k-points): 10 s on 16 vCPUs (Intel Xeon)."]}}